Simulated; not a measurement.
{"formula": "BaAcF5", "space_group": "C2/c", "property": "refractive index and optical absorption", "method": {"name": "r²SCAN by independent particles, moved to HSE06's gap, without excitons, local fields, phonons or spin–orbit coupling", "program": "dft", "known_error": "In our tests on 54 crystals with direct gaps over 1.2 eV, it missed the refractive index measured below the gap by 3% on average, while Abbe numbers were about a quarter too high, and absorption near the edge was often only half the measured."}, "notes": ["The onsets rest on HSE06's gap, which is too narrow in such halides, and leave out excitons, which lower a real edge and so take back part of that error. In our tests on five, that gap lay from 1.5 eV under the measured edge of absorption to 0.3 above it.", "The remaining notes are on the crystal's structure and ground state.", "The gap of a halide in r²SCAN is typically 25 to 35% too narrow, by our tests.", "With spin–orbit coupling a gap in r²SCAN is usually too narrow, so it needn't be nearer the real one than the gap without."], "caution": "Some of these results are doubtful; see the notes after them.", "values": {"refractive_index_at_long_wavelengths": 1.55, "electronic_permittivity": 2.4, "refractive_index_at_589_nm": 1.56, "refractive_index_at_589_nm_by_polarisation": {"at 37° from a": 1.55, "along b": 1.56, "at 40° from c": 1.56}, "birefringence_at_long_wavelengths": 0.016, "birefringence_at_589_nm": 0.016, "abbe_number": 94, "onset_of_direct_absorption_at_1_per_μm_eV": 8.91, "onset_above_band_gap_eV": 0.21, "onset_of_direct_absorption_at_10_per_μm_eV": 9.53, "direct_absorption_at_589_nm_per_μm": 0, "efficiency_of_an_ideal_solar_cell_0.5_μm_thick_by_direct_absorption_percent": 0.0}, "structure": {"cell": {"a": 4.582, "b": 17.1, "c": 6.228, "beta": 92.52}, "sites": [["Ba", "4e", 0, 0.1804, 0.25], ["Ac", "4e", 0, 0.4232, 0.25], ["F", "4e", 0, 0.8679, 0.25], ["F", "8f", 0.0081, 0.3085, 0.9958], ["F", "8f", 0.2398, 0.4576, 0.6061]], "relaxed_in": "r²SCAN", "starting_structure": "a guess, made by putting other elements into another crystal's structure, and relaxing or resizing it with learned potentials"}, "ground_state": {"method": "r²SCAN", "program": "dft", "energy_above_hull_meV_per_atom": 55, "magnetic_order": "none"}, "notes_on_the_results": {"notes": ["Every transition is moved up by 1.25 eV, which makes the least direct gap 8.71 eV, as in HSE06. That is also its band gap, to within 0.02 eV.", "The transition across r²SCAN's least direct gap, at Γ, is forbidden or nearly so: its Kane energy 2|p|²/m is under 0.01 eV. The first transition at that point whose mean Kane energy is 1 eV or more lies 0.18 eV higher.", "Some polarisation reaches 1 per μm at 8.89 eV, and at 9.12 eV all of them do, a spread of 0.23 eV. The first polarisation lies at 32° from a and the last at 32° from c, 87° apart.", "Up to 16 eV, the mean ε₂, smoothed by 0.1 eV, has peaks of 3.7 at 11.8 eV and 2.2 at 15.1 eV.", "Spin–orbit coupling, which is left out, narrows the least direct gap by 0.18 eV, and may move the onsets by as much."]}, "run_times": {"this_property": ["HSE06 single point with band energies (14 atoms, 36 k-points, bands at 4 k-points): 24 s on 16 vCPUs (Intel Xeon).", "r²SCAN single point with independent-particle optics, 2 runs (14 atoms, 72 k-points): 50 s (1 k-point for the optics, 70 empty bands) and 14 min (91 empty bands, k·p interpolation between the k-points) on 4 vCPUs (Intel Xeon).", "Together these used 68 vCPU-minutes."]}}